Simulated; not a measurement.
{"formula": "LaPtCuAl5", "space_group": "Imm2", "property": "electric field gradients and quadrupole couplings", "method": {"name": "r²SCAN", "program": "dft", "known_error": "These runs use's own PAW data, which differ from the ground state's."}, "notes": ["The gradients are for atoms at rest. Vzz is the tensor's principal value of largest size. A coupling is the size of eQVzz/h, for the isotope's tabulated quadrupole moment Q (Stone, IAEA, INDC(NDS)-0833, 2021). A site's number counts its element's sites in the structure's order.", "Spin–orbit coupling is left out, which can move the gradients at and beside Pt. In our tests it moved some heavy elements' by next to nothing, and Bi's in Bi₂Se₃ by over half.", "At La, Cu, Al1, Al2 and Al3, a coarser mesh of k-points may change the gradient by up to a quarter, or by 0.04 × 10²¹ V/m² where it is small.", "We haven't compared a gradient at Pt with measurement, so the known error doesn't cover it."], "caution": "Some of these results are doubtful; see the notes after them.", "values": {"sites": {"La": {"Vzz_1e21_V_per_m2": 13.0, "asymmetry": 0.09, "isotope": "139La", "quadrupole_coupling_size_MHz": 64.7, "highest_NQR_line_MHz": 13.9}, "Pt": {"Vzz_1e21_V_per_m2": 6.18, "asymmetry": 0.91, "Vzz_axis": "along b"}, "Cu": {"Vzz_1e21_V_per_m2": -0.63, "asymmetry": 0.09, "isotope": "63Cu", "quadrupole_coupling_size_MHz": 3.38, "highest_NQR_line_MHz": 1.69}, "Al1": {"Vzz_1e21_V_per_m2": -4.05, "asymmetry": 0.04, "isotope": "27Al", "quadrupole_coupling_size_MHz": 14.4, "highest_NQR_line_MHz": 4.31}, "Al2": {"Vzz_1e21_V_per_m2": -2.01, "asymmetry": 0.06, "isotope": "27Al", "quadrupole_coupling_size_MHz": 7.12, "highest_NQR_line_MHz": 2.14}, "Al3": {"Vzz_1e21_V_per_m2": 2.21, "asymmetry": 0.8, "isotope": "27Al", "quadrupole_coupling_size_MHz": 7.83, "highest_NQR_line_MHz": 2.14}}}, "structure": {"cell": {"a": 4.098, "b": 7.202, "c": 9.815}, "sites": [["La", "2a", 0, 0, 0], ["Pt", "2b", 0, 0.5, 0.2338], ["Cu", "2b", 0, 0.5, 0.7494], ["Al", "2b", 0, 0.5, 0.9883], ["Al", "4d", 0, 0.1873, 0.3434], ["Al", "4d", 0, 0.1883, 0.6486]], "relaxed_in": "r²SCAN", "starting_structure": "a calculated one from the Open Quantum Materials Database"}, "ground_state": {"method": "r²SCAN", "program": "dft", "energy_above_hull_meV_per_atom": 18, "magnetic_order": "none"}, "notes_on_the_results": {"notes": ["By Löwdin's projections in the DFT code, Pt's d orbitals hold 9.02 electrons, and dxy + dx²−y² − (dxz + dyz)/2 − dz² is +0.02, with z along the axis of Vzz. These counts move charge from anions to cations, so they compare only between sites with like neighbours, and to about 0.03 electron. A positive imbalance makes Vzz more positive, but uneven p orbitals, which aren't counted, often outweigh it.", "The gradient at Pt is what is left of large parts that cancel.", "Where the asymmetry is near 1, Vzz's sign and axis say little."]}, "run_times": {"this_property": ["r²SCAN single point with electric field gradients (8 atoms, 2,880 k-points): 2.7 min on 4 vCPUs (Intel Xeon).", "r²SCAN single point with electric field gradients on a coarser k-mesh as a check (8 atoms, 1,536 k-points): 67 s on 4 vCPUs (Intel Xeon).", "r²SCAN single point (8 atoms, 640 k-points): 28 s on 4 vCPUs (AMD EPYC).", "Together these used 17 vCPU-minutes."]}}